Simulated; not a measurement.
{"formula": "ErAgSn", "space_group": "P6_3mc", "property": "orbital make-up of the electronic states", "method": {"name": "r²SCAN, with Löwdin's projections of the states", "program": "our DFT code", "known_error": "In our tests on 61 crystals, our DFT code and VASP agreed within 0.05 eV on a centre and 1 point on a share nine times in ten, but another choice of orbitals often changes a share by 10 to 60% of itself, and typically moves a centre by 0.1 eV, or by 0.3 for an early metal's d and 0.7 for a metal's p."}, "notes": ["Our DFT code projects the states on free atoms' orbitals, made orthogonal by Löwdin's method, and our own script averages over energy, so counts and shares are approximate.", "A shell's centre is the mean energy of the middle 80% of its filled states, over all its element's atoms, and its marks are the means around their 10% and 90% points. Its count includes its share of the bonds, so a formally empty shell has one too.", "Energies are from the Fermi level, and states are counted down to −12 eV, or −17 for Er 5d, Sn 5s and Sn 5p. A shell may have gaps between its marks, so its centre is a mean and needn't be a level. Weight in a distant band can pull a mark far out, and the centre too.", "Densities of states are of both spins, and are converged to about 5%, except beside narrow peaks and in dips. Those at the Fermi level are averaged over about 0.1 eV, so beside a steep edge they take in its tail.", "The rest of the states lies in shells that aren't named, such as most elements' outer s, or in no orbital, as between the atoms. Most metals' empty p shells aren't projected on, so their neighbours' counts and shares take in part of that weight.", "The d shell of Er is wide enough to take in part of the neighbours' states, so its weight in the filled states and at the Fermi level can be too high.", "These states are calculated without spin–orbit coupling, which would split Sn 5p.", "The remaining notes are on the crystal's structure and ground state.", "Er is calculated as trivalent, with its 4f electrons held in the core, so their moment and levels are left out. Its PAW file is pslibrary's, regenerated with an added f projector that was set by agreement with VASP.", "The ground state's values with spin–orbit coupling are our DFT code's without it, plus the changes that VASP finds in r²SCAN, since our DFT code can't add it with our PAW files that hold 4f electrons in the core."], "caution": "The crystal's structure or ground state is in some doubt; see the notes after the results.", "values": {"filled_shells": {"Er 5d": {"electrons_per_atom": 2.1, "centre_eV": -2.67, "lower_mark_eV": -7.1, "upper_mark_eV": -0.8}, "Ag 4d": {"electrons_per_atom": 9.7, "centre_eV": -5.69, "lower_mark_eV": -6.1, "upper_mark_eV": -4.8}, "Sn 5s": {"electrons_per_atom": 1.4, "centre_eV": -8.08, "lower_mark_eV": -9.2, "upper_mark_eV": -3.9}, "Sn 5p": {"electrons_per_atom": 3.3, "centre_eV": -2.75, "lower_mark_eV": -5.9, "upper_mark_eV": -1.1}}, "states_at_the_fermi_level_per_eV_per_atom": 0.12, "mean_states_per_eV_per_atom_in_ranges_from_the_fermi_level": {"−1.5 to 0 eV": 0.38, "−0.3 to 0 eV": 0.083, "0 to 0.3 eV": 0.19, "0 to 1.5 eV": 0.4}, "shares_at_the_fermi_level_percent": {"Er 5d": 62, "Sn 5p": 21, "Ag 4d": 7, "Sn 5s": 1, "the rest": 10}, "states_at_the_fermi_level_per_eV_per_atom_of_its_element": {"Er 5d": 0.23, "Ag 4d": 0.026, "Sn 5s": 0.003, "Sn 5p": 0.077}}, "structure": {"cell": {"a": 4.673, "c": 7.358}, "sites": [["Er", "2a", 0, 0, 0], ["Ag", "2b", "1/3", "2/3", 0.1802], ["Sn", "2b", "1/3", "2/3", 0.7794]], "relaxed_in": "r²SCAN", "starting_structure": "a calculated one from the Materials Project"}, "ground_state": {"method": "r²SCAN", "program": "our DFT code", "energy_above_hull_meV_per_atom": 0, "magnetic_order_without_4f_moments": "none"}, "notes_on_the_results": {"notes": ["Within 1.5 eV of the Fermi level the density of states, per eV and atom and averaged over about 0.1 eV, is highest (0.90) at the lower end of that range. Within 1.5 eV of the Fermi level it is lowest (0.075) at −0.20 eV.", "The remaining notes are on the crystal's structure and ground state.", "Learned potentials relaxed some other structures of this formula and put them higher, and DFT didn't calculate them, so one may still be lower."]}, "run_times": {"this_property": ["Our DFT code, r²SCAN single point with density of states (6 atoms, 405 k-points, 2,304-point k-mesh for the density of states): 53 s on 4 vCPUs (AMD EPYC)."]}}